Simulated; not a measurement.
{"formula": "IrP2O7", "space_group": "P-1", "property": "refractive index and optical absorption", "method": {"name": "r²SCAN by independent particles, moved to HSE06's gap, without excitons, local fields, phonons or spin–orbit coupling", "program": "dft", "known_error": "We have no test on magnets, and in our tests on 54 other crystals with direct gaps over 1.2 eV, it missed the refractive index measured below the gap by 3% on average."}, "notes": ["Spin–orbit coupling, which is left out, may change the gap and this spectrum.", "The onsets share the error of HSE06's gap. In our one test on a magnet of a 4d or 5d metal HSE06's gap was about 2 eV wider than the measured one, and in 44 magnetic insulators of 3d metals it missed by 0.7 eV on average.", "The remaining notes are on the crystal's structure and ground state.", "The magnetic orders were compared without spin–orbit coupling, which is strong on Ir, and can change which is lowest.", "r²SCAN can choose the wrong magnetic order, or give one to a crystal that really has none."], "caution": "Some of these results are doubtful; see the notes after them.", "structure": {"cell": {"a": 4.772, "b": 6.853, "c": 8.067, "alpha": 91.36, "beta": 92.03, "gamma": 106.79}, "sites": [["Ir", "1a", 0, 0, 0], ["Ir", "1h", 0.5, 0.5, 0.5], ["P", "2i", 0.0327, 0.6398, 0.2632], ["P", "2i", 0.3871, 0.7545, 0.8085], ["O", "2i", 0.1389, 0.827, 0.1631], ["O", "2i", 0.1263, 0.327, 0.5817], ["O", "2i", 0.1866, 0.5327, 0.8535], ["O", "2i", 0.2086, 0.9063, 0.822], ["O", "2i", 0.2956, 0.561, 0.3021], ["O", "2i", 0.3621, 0.2166, 0.0613], ["O", "2i", 0.4686, 0.7489, 0.6286]], "relaxed_in": "r²SCAN", "starting_structure": "a guess, made by putting other elements into another crystal's structure, and relaxing or resizing it with learned potentials"}, "values": {"refractive_index_at_long_wavelengths": 2.08, "electronic_permittivity": 4.33, "refractive_index_at_589_nm": 1.58, "refractive_index_at_589_nm_by_polarisation": {"at 49° from b": 0.84, "at 34° from c": 1.39, "at 19° from a": 2.37}, "birefringence_at_long_wavelengths": 0.21, "birefringence_at_589_nm": 1.528, "abbe_number": null, "onset_of_direct_absorption_at_1_per_μm_eV": 1.83, "onset_above_band_gap_eV": 0.04, "onset_of_direct_absorption_at_10_per_μm_eV": 1.85, "direct_absorption_at_589_nm_per_μm": 22, "efficiency_of_an_ideal_solar_cell_0.5_μm_thick_by_direct_absorption_percent": 22.5}, "ground_state": {"method": "r²SCAN", "program": "dft", "energy_above_hull_meV_per_atom": 0, "magnetic_order": "antiferromagnetic"}, "notes_on_the_results": {"notes": ["Every transition is moved up by 1.28 eV, which makes the least direct gap 1.83 eV, as in HSE06. The band gap in HSE06 is 1.79 eV, and without phonons nothing is absorbed between the two.", "The transition across r²SCAN's least direct gap is weak: its Kane energy 2|p|²/m is 0.05 eV, as a mean over polarisations. No transition at that point up to 3.0 eV higher has a mean Kane energy of 1 eV. But absorption is strong just above that gap, so the transition across the least direct gap doesn't describe the edge.", "Up to 9 eV, the mean ε₂, smoothed, has peaks of 6.6 at 2.0 eV, 2.0 at 4.1 eV, 1.3 at 5.0 eV and 2.3 at 7.4 eV.", "Light of 589 nm lies above the direct gap, so the index there is the real part of a complex one, which we haven't tested and which can change fast with the wavelength. The mean index doesn't rise from 656 nm to 486, where it is 3.55 and 1.39, so it has no Abbe number.", "Sunlight (AM1.5G) offers 19.9 mA/cm² above the band gap of 1.79 eV, of which a film 500 nm thick on a mirror, with no reflection at its front, absorbs 16.4. With only the radiative loss of a perfect absorber with that gap, a film's efficiency would be 22.5%. That is as uncertain as the absorption near the edge.", "The shift exceeds the gap that it corrects, so the strength of the absorption near the edge is uncertain. Where that absorption is strong, the index is uncertain too, even at long wavelengths. In a magnet one shift for all transitions is crude, and those within an ion's own shell, which colour many such crystals, are missing. If p, d or f levels of Ir form a band edge, spin–orbit coupling mixes them, which can brighten a weak or forbidden transition, though not one that parity forbids.", "HSE06 can hold up moments and open a false gap in a compound of a 4d or 5d metal that is really a metal, as many ruthenates and molybdates are.", "The remaining notes are on the crystal's structure and ground state.", "Without a U, the gap in r²SCAN of a compound with moments on an open d shell can be several times too narrow."]}, "run_times": {"this_property": ["HSE06 single point with band energies (40 atoms, 18 k-points, bands at 11 k-points, spin-polarised): 96 s on 32 vCPUs (AMD EPYC).", "r²SCAN single point with independent-particle optics, 2 runs (40 atoms, 80 k-points, spin-polarised): 49 s (1 k-point for the optics, 70 empty bands) and 56 min (132 empty bands) on 16 vCPUs (AMD EPYC).", "Together these used 16 vCPU-hours."]}}